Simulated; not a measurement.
{"formula": "La2Al3Sn3", "space_group": "Pmmm", "property": "Mössbauer parameters", "of": {"nucleus": "119Sn"}, "method": {"name": "r²SCAN", "program": "dft", "known_error": "In our tests its isomer shifts missed 27 measured ones by 0.12 mm/s on average, and its splittings were typically a quarter off, and too large for tin(II)."}, "notes": ["The parameters are for atoms at rest. Velocities are for the γ ray of 23.87 keV. The splitting has the sign of eQVzz, for the excited level's tabulated quadrupole moment Q of −132 mb (Stone, IAEA, INDC(NDS)-0833, 2021). A site's number counts its element's sites in the structure's order.", "The isomer shift is against CaSnO₃ or SnO₂, from the density at the nucleus by a straight line that is fitted to the measured shifts of 27 sites. How well it ranks similar crystals hasn't been tested.", "Spin–orbit coupling is left out, which can move the gradients at and beside Sn. In our tests it moved some heavy elements' by next to nothing, and Bi's in Bi₂Se₃ by over half."], "structure": {"cell": {"a": 4.569, "b": 4.586, "c": 9.52}, "sites": [["La", "2q", 0, 0, 0.2478], ["Al", "1b", 0.5, 0, 0], ["Al", "2t", 0.5, 0.5, 0.2181], ["Sn", "1d", 0.5, 0, 0.5], ["Sn", "1e", 0, 0.5, 0], ["Sn", "1g", 0, 0.5, 0.5]], "relaxed_in": "r²SCAN", "starting_structure": "a guess, made by putting other elements into another crystal's structure, and relaxing or resizing it with learned potentials"}, "values": {"sites": {"Sn1": {"isomer_shift_mm_per_s": 2.35, "quadrupole_splitting_mm_per_s": -1.49, "Vzz_1e21_V_per_m2": 17.1, "asymmetry": 0.56, "Vzz_axis": "along b"}, "Sn2": {"isomer_shift_mm_per_s": 2.11, "quadrupole_splitting_mm_per_s": -1.14, "Vzz_1e21_V_per_m2": 13.6, "asymmetry": 0.21, "Vzz_axis": "along a"}, "Sn3": {"isomer_shift_mm_per_s": 2.35, "quadrupole_splitting_mm_per_s": -1.57, "Vzz_1e21_V_per_m2": 17.8, "asymmetry": 0.63, "Vzz_axis": "along a"}}, "mean_isomer_shift_mm_per_s": 2.27}, "ground_state": {"method": "r²SCAN", "program": "dft", "energy_above_hull_meV_per_atom": 109, "magnetic_order": "none"}, "notes_on_the_results": {"notes": ["By Löwdin's projections, Sn1's valence shell holds 1.44 s and 2.50 p electrons, of which the p orbital along the axis of Vzz holds 0.73 electrons, and the two across it 0.89 each on average; Sn2's valence shell holds 1.32 s and 2.59 p electrons, of which the p orbital along the axis of Vzz holds 0.78 electrons, and the two across it 0.91 each on average; Sn3's valence shell holds 1.45 s and 2.51 p electrons, of which the p orbital along the axis of Vzz holds 0.72 electrons, and the two across it 0.90 each on average. These counts move charge from anions to cations, so they compare only between sites with like neighbours, and to about 0.03 electron. In our tests an imbalance of under 0.2 electron followed the gradient poorly. In a few test crystals an s electron was worth about +3.6 mm/s of shift, and a p electron −0.4."]}, "run_times": {"this_property": ["r²SCAN single point with electric field gradients, 2 runs (8 atoms): 11 s (968 k-points) and 21 s (2,028 k-points) on 16 vCPUs (AMD EPYC).", "r²SCAN single point (8 atoms, 448 k-points): 23 s on 4 vCPUs (AMD EPYC).", "Together these used 10 vCPU-minutes."]}}